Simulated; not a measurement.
{"formula": "CrMnCoSi", "space_group": "F-43m", "property": "Bader charges", "method": {"name": "r²SCAN, with Bader's analysis of the density", "program": "our DFT code", "known_error": "In our tests on over 100 crystals, our DFT code's and VASP's mean charges of an element differed by 0.01 e in the median, and by about 0.3 e at most, in perchlorates, where our DFT code's match a calculation with all the electrons."}, "notes": ["A Bader charge is not an oxidation state: in a salt it's usually smaller, and in an alloy it also counts how the atoms share the space.", "Our own script averages the atoms' charges, and gives any maximum of the density on a bond between two like atoms of a non-metal or metalloid to those atoms.", "Electrons between the atoms, as in an electride, count as an atom's unless the density has a maximum there.", "The remaining notes are on the crystal's structure and ground state.", "r²SCAN puts the magnetic metals Cr, Fe and Co too low in energy beside many of their compounds, so one that has been made can seem unstable, most of all where that element is among its competing phases.", "r²SCAN can give a metal moments that are too large, or that the real one lacks, and can choose the wrong order."], "structure": {"cell": {"a": 5.721}, "sites": [["Cr", "4a", 0, 0, 0], ["Mn", "4c", 0.25, 0.25, 0.25], ["Co", "4b", 0.5, 0.5, 0.5], ["Si", "4d", 0.75, 0.75, 0.75]], "relaxed_in": "r²SCAN", "starting_structure": "a calculated one from the Open Quantum Materials Database"}, "values": {"mean_charges_e": {"Cr": 0.41, "Mn": 0.4, "Co": -0.39, "Si": -0.41}, "mean_basin_volumes_Å3": {"Cr": 10.7, "Mn": 10.5, "Co": 11.9, "Si": 13.8}}, "ground_state": {"method": "r²SCAN", "program": "our DFT code", "energy_above_hull_meV_per_atom": 13, "magnetic_order": "ferrimagnetic"}, "run_times": {"this_property": ["Our DFT code, r²SCAN single point with Bader charges (4 atoms, 17×17×17 k-mesh, spin-polarised): 60 s on 4 vCPUs (AMD EPYC)."]}}